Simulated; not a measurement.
{"formula": "Sc10Al3Sb3", "space_group": "P-62m", "property": "relaxed structure and formation energy", "method": {"name": "r²SCAN", "program": "dft", "known_error": "On alloys and other crystals with few anions or none in our tests, it missed measured formation enthalpies by 0.05 eV per atom and volumes by 1.5% on average. Its competing phases and elements may have used any of our builds. Put on one zero, their energies agreed within 0.13 meV per atom in nine of ten, but about one magnetic run in fifty ended in another state."}, "notes": ["A learned potential took the relaxation's first steps, and DFT finished it. No distortion of lower symmetry was looked for, except any that an order of spins or orbitals brings, so the crystal may be unstable against one.", "The values with spin–orbit coupling rest on a further run, with no atom moved and the spins started along c. All the others leave it out.", "The hull is built from a list of measured and predicted phases of these elements, in the same method. Most of those were relaxed by a learned potential and then loosely by DFT, which in a few left the potential's cell as it was.", "In our tests the cohesive energies of 22 transition metals missed by 0.4 eV per atom on average, and a compound carries its elements' errors in proportion.", "The states at the Fermi level are averaged over about 0.1 eV.", "A label such as Sc1 counts that element's sites, in the structure's order.", "The formation energy is relative to hcp Sc (ferromagnetic in r²SCAN, unlike the real metal; the moments lower that metal by about 40 meV per Sc atom), fcc Al and rhombohedral Sb.", "Our list of phases has no other structure of this formula, so none was compared."], "caution": "Some of these results are doubtful; see the notes after them.", "values": {"formation_energy_eV_per_atom": -0.685, "energy_above_hull_meV_per_atom": 13, "cohesive_energy_eV_per_atom": 4.35, "band_gap_eV": 0.0, "states_at_fermi_level_per_eV_per_atom": 0.66, "unenhanced_sommerfeld_coefficient_mJ_per_K2_per_mol_of_atoms": 1.56, "density_g_per_cm3": 4.16, "volume_Å3_per_atom": 22.37, "magnetic_order": "ferromagnetic", "kind_of_order_is_decided_in_this_method": false, "net_moment_μB_per_formula_unit": 0.86, "formation_energy_with_spin_orbit_eV_per_atom": -0.684, "band_gap_with_spin_orbit_eV": 0.0, "dimensions_of_bonding": 3, "is_polar": false, "nearest_neighbours_Å": {"Sc–Al": 2.86, "Sc–Sb": 2.88, "Sc–Sc": 2.89}, "neighbours": {"Sc1": "3 Al (2 at 2.86 and 1 at 3.05 Å), 2 Sb at 3.28 Å and 10 Sc (2 at 3.41, 4 at 3.55 and 4 at 3.59 Å)", "Sc2": "3 Sb (2 at 2.88 and 1 at 3.04 Å), 2 Al at 3.28 Å and 10 Sc (2 at 3.40, 4 at 3.59 and 4 at 3.60 Å)", "Sc3": "8 Sc (2 at 2.89 to 3.11 and 6 at 3.55 to 3.60 Å), 3 Al at 2.93 Å and 3 Sb at 2.98 Å", "Al": "9 Sc at 2.86 to 3.28 Å and 2 Sb at 3.46 Å", "Sb": "9 Sc at 2.88 to 3.28 Å and 2 Al at 3.46 Å"}, "lowest_mixture_of_other_formulas": [{"formula": "Sc5AlSb2", "space_group": "I4/mcm", "share_of_atoms": 0.75, "formation_energy_eV_per_atom": -0.796, "structure_is_by_analogy": true}, {"formula": "Sc2Al", "space_group": "P6_3/mmc", "share_of_atoms": 0.188, "formation_energy_eV_per_atom": -0.376, "structure_is_from": "the Materials Project"}, {"formula": "ScAl", "space_group": "Pbam", "share_of_atoms": 0.062, "formation_energy_eV_per_atom": -0.479, "structure_is_from": "OQMD"}], "energy_above_that_mixture_meV_per_atom": 13}, "structure": {"cell": {"a": 8.3, "c": 6}, "sites": [["Sc", "3f", 0.2375, 0, 0], ["Sc", "3g", 0.7637, 0, 0.5], ["Sc", "4h", "1/3", "2/3", 0.2406], ["Al", "3f", 0.6053, 0, 0], ["Sb", "3g", 0.3979, 0, 0.5]], "relaxed_in": "r²SCAN", "before_relaxation": {"source": "a guess, made by putting other elements into another crystal's structure, and relaxing or resizing it with learned potentials", "space_group": "P-62m", "cell": {"a": 8.323, "c": 6.012}, "sites": [["Sc", "3f", 0.2399, 0, 0], ["Sc", "3g", 0.7636, 0, 0.5], ["Sc", "4h", "1/3", "2/3", 0.2404], ["Al", "3f", 0.6072, 0, 0], ["Sb", "3g", 0.398, 0, 0.5]]}}, "notes_on_the_results": {"notes": ["The relaxed crystal is itself among the listed phases, one built by analogy with a form of Sc₁₀Ga₃Sb₃.", "The magnetic order is undecided, since the lowest states are too close to rank with confidence. DFT often gives a metal weak moments that the real one lacks, so this one's may not be real.", "Its states at the Fermi level have no value with spin–orbit coupling, since the ground state and the further runs with it and without it don't all have the same net moment, which may or may not be the coupling's doing."]}, "run_times": {"relaxation_and_ground_state": ["The learned potential PET-MAD, first guess at the structure, which DFT may not use (16 atoms): 16 s on 4 vCPUs (AMD EPYC).", "r²SCAN single point, 6 runs (16 atoms): from 18 s (175 k-points, light settings) to 74 s (36 k-points, spin-polarised) on 4 vCPUs (AMD EPYC), summing to 3.3 min.", "r²SCAN single point, 10 runs (spin-polarised): from 15 s (16 atoms, 175 k-points, light settings) to 5.8 min (32 atoms, 100 k-points, light settings) on 16 vCPUs (AMD EPYC), summing to 15 min.", "r²SCAN relaxation (16 atoms, 150 k-points, 5 steps): 16 s on 16 vCPUs (AMD EPYC).", "r²SCAN single point with band energies (16 atoms, 324 k-points, bands at 78 k-points, spin-polarised): 59 s on 16 vCPUs (AMD EPYC).", "r²SCAN single point with density of states (16 atoms, 80 k-points, 640-point k-mesh for the density of states, spin-polarised): 26 s on 16 vCPUs (AMD EPYC).", "r²SCAN+SOC single point with density of states (16 atoms, 80 k-points, 640-point k-mesh for the density of states): 83 s on 16 vCPUs (AMD EPYC).", "Together these used 5.1 vCPU-hours."]}}